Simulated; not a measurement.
{"formula": "Fe2Rh3Pt3", "space_group": "Pmmm", "property": "plasma frequency and Fermi velocity", "method": {"name": "r²SCAN", "program": "The DFT code and BoltzTraP2 26.3.1", "known_error": "In our tests on 28 metals, its plasma frequencies missed the measured ones by 13% in the median and were mostly too high, most of all in the magnets Fe and FeSn, at 1.7 and 2.6 times the measured."}, "notes": ["BoltzTraP2 interpolated the bands from 2047 irreducible k-points. The sums over the Fermi surface are at 300 K, without spin–orbit coupling. The plasma frequency is Drude's, unscreened. All electrons are taken to have one mean free path λ, which isn't calculated. Correlations that make electrons heavier are left out.", "These are the figures of the magnetic order that is given, and can change much with that order.", "The remaining notes are on the crystal's structure and ground state.", "r²SCAN can give a metal moments that are too large, or that the real one lacks, and can choose the wrong order."], "structure": {"cell": {"a": 3.833, "b": 3.856, "c": 7.612}, "sites": [["Fe", "2q", 0, 0, 0.2461], ["Rh", "1b", 0.5, 0, 0], ["Rh", "1d", 0.5, 0, 0.5], ["Rh", "1e", 0, 0.5, 0], ["Pt", "1g", 0, 0.5, 0.5], ["Pt", "2t", 0.5, 0.5, 0.2478]], "relaxed_in": "r²SCAN", "starting_structure": "a calculated one from the Alexandria database"}, "values": {"plasma_frequency_eV": 5.41, "rms_fermi_velocity_1e5_m_per_s": 5.2, "resistivity_times_mean_free_path_1e-16_ohm_m2": 9.49, "lowest_plasma_frequency_eV": 5.36, "highest_plasma_frequency_eV": 5.45, "resistivity_times_mean_free_path_along_best_axis_1e-16_ohm_m2": 9.38, "resistivity_times_mean_free_path_along_worst_axis_1e-16_ohm_m2": 9.7, "spin_polarisation_of_current_percent": 28}, "ground_state": {"method": "r²SCAN", "program": "dft", "energy_above_hull_meV_per_atom": 0, "magnetic_order": "ferromagnetic"}, "notes_on_the_results": {"notes": ["The plasma frequency is 5.45 eV along c, 5.43 along a and 5.36 along b, with a root mean square of 5.41.", "The resistivity times λ is 9.38 × 10⁻¹⁶ Ω m² along b, 9.39 along a and 9.70 along c, with a harmonic mean of 9.49.", "The mean plasma frequency is 4.32 eV for the majority spin and 3.25 eV for the minority spin, which add in squares. In these sums the two spins have 0.36 and 0.22 states per eV and atom, with root-mean-square velocities of 5.27 and 5.09 × 10⁵ m/s. With one relaxation time, the current's spin polarisation is 28%, in favour of the majority spin."]}, "run_times": {"this_property": ["r²SCAN single point with band energies, 12 runs (8 atoms, 800 k-points, spin-polarised): from 18 s (bands at 304 k-points) to 30 s (bands at 320 k-points) on 16 vCPUs (AMD EPYC), summing to 4.7 min.", "BoltzTraP2, band interpolation and Boltzmann transport, 4 runs (8 atoms): from 14 s (17 bands, 125 irreducible k-points) to 42 s (19 bands, 2,047 irreducible k-points) on 4 vCPUs (Intel Xeon), summing to 90 s.", "Together these used 81 vCPU-minutes."]}}